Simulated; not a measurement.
{"formula": "C12H12CdN10O2", "space_group": "P2_1/c", "property": "electric field gradients and quadrupole couplings", "method": {"name": "r²SCAN+rVV10", "program": "dft", "known_error": "In our tests on 74 crystals, 83 quadrupole couplings of various elements lay typically 10% from the measured ones, and within 25% four times in five, though small ones can be far off."}, "notes": ["The gradients are for atoms at rest. Vzz is the tensor's principal value of largest size. A coupling is the size of eQVzz/h, for the isotope's tabulated quadrupole moment Q (Stone, IAEA, INDC(NDS)-0833, 2021). A site's number counts its element's sites in the structure's order.", "Our tests had no ²H, and no ¹⁴N in a molecule. Where water or a CH₃, NH₃ or NH₄ group turns, a measured coupling is an average, and can be far smaller.", "The remaining notes are on the crystal's structure and ground state.", "The gap in r²SCAN+rVV10 is typically 20 to 30% too narrow, by our tests."], "caution": "Some of these results are doubtful; see the notes after them.", "values": {"sites": {"Cd": {"Vzz_1e21_V_per_m2": 5.87, "asymmetry": 0.78}, "C1": {"Vzz_1e21_V_per_m2": -1.47, "asymmetry": 0.73}, "C2": {"Vzz_1e21_V_per_m2": 2.96, "asymmetry": 0.78}, "C3": {"Vzz_1e21_V_per_m2": 3.05, "asymmetry": 0.82}, "C4": {"Vzz_1e21_V_per_m2": 3.13, "asymmetry": 0.48}, "C5": {"Vzz_1e21_V_per_m2": 3.0, "asymmetry": 0.14}, "C6": {"Vzz_1e21_V_per_m2": 2.97, "asymmetry": 0.11}, "O": {"Vzz_1e21_V_per_m2": -12.5, "asymmetry": 0.71, "isotope": "17O", "quadrupole_coupling_size_MHz": 7.75, "highest_NQR_line_MHz": 2.15}, "N1": {"Vzz_1e21_V_per_m2": -8.34, "asymmetry": 0.56, "Vzz_axis": "at 53° to its shortest bond (to N)", "isotope": "14N", "quadrupole_coupling_size_MHz": 4.12, "highest_NQR_line_MHz": 3.66}, "N2": {"Vzz_1e21_V_per_m2": -9.18, "asymmetry": 0.47, "Vzz_axis": "at 52° to its shortest bond (to N)", "isotope": "14N", "quadrupole_coupling_size_MHz": 4.54, "highest_NQR_line_MHz": 3.94}, "N3": {"Vzz_1e21_V_per_m2": -6.58, "asymmetry": 0.67, "Vzz_axis": "at 64° to its shortest bond (to N)", "isotope": "14N", "quadrupole_coupling_size_MHz": 3.25, "highest_NQR_line_MHz": 2.98}, "N4": {"Vzz_1e21_V_per_m2": -7.83, "asymmetry": 0.48, "Vzz_axis": "at 41° to its shortest bond (to C)", "isotope": "14N", "quadrupole_coupling_size_MHz": 3.87, "highest_NQR_line_MHz": 3.37}, "N5": {"Vzz_1e21_V_per_m2": -7.11, "asymmetry": 0.2, "Vzz_axis": "at 59° to its shortest bond (to C)", "isotope": "14N", "quadrupole_coupling_size_MHz": 3.52, "highest_NQR_line_MHz": 2.81}, "H1": {"Vzz_1e21_V_per_m2": 2.94, "asymmetry": 0.14, "isotope": "2H", "quadrupole_coupling_size_MHz": 0.204, "highest_NQR_line_MHz": 0.16}, "H2": {"Vzz_1e21_V_per_m2": 3.21, "asymmetry": 0.13, "isotope": "2H", "quadrupole_coupling_size_MHz": 0.222, "highest_NQR_line_MHz": 0.173}, "H3": {"Vzz_1e21_V_per_m2": 2.79, "asymmetry": 0.08, "isotope": "2H", "quadrupole_coupling_size_MHz": 0.193, "highest_NQR_line_MHz": 0.148}, "H4": {"Vzz_1e21_V_per_m2": 2.74, "asymmetry": 0.08, "isotope": "2H", "quadrupole_coupling_size_MHz": 0.189, "highest_NQR_line_MHz": 0.145}, "H5": {"Vzz_1e21_V_per_m2": 2.81, "asymmetry": 0.07, "isotope": "2H", "quadrupole_coupling_size_MHz": 0.194, "highest_NQR_line_MHz": 0.149}, "H6": {"Vzz_1e21_V_per_m2": 2.89, "asymmetry": 0.07, "isotope": "2H", "quadrupole_coupling_size_MHz": 0.2, "highest_NQR_line_MHz": 0.154}}}, "structure": {"cell": {"a": 8.378, "b": 7.865, "c": 12.988, "beta": 124.41}, "sites": [["Cd", "2a", 0, 0, 0], ["C", "4e", 0.2191, 0.0469, 0.3236], ["C", "4e", 0.3367, 0.7173, 0.1434], ["C", "4e", 0.3608, 0.6593, 0.4927], ["C", "4e", 0.3977, 0.1388, 0.3685], ["C", "4e", 0.4745, 0.2514, 0.9704], ["C", "4e", 0.4986, 0.1211, 0.3128], ["O", "4e", 0.1625, 0.2413, 0.5619], ["N", "4e", 0.0161, 0.0658, 0.6819], ["N", "4e", 0.0396, 0.099, 0.7884], ["N", "4e", 0.1063, 0.5294, 0.7119], ["N", "4e", 0.144, 0.0255, 0.3901], ["N", "4e", 0.2689, 0.6709, 0.5497], ["H", "4e", 0.1544, 0.1599, 0.5007], ["H", "4e", 0.1225, 0.177, 0.6089], ["H", "4e", 0.2563, 0.7071, 0.1856], ["H", "4e", 0.3003, 0.5701, 0.4158], ["H", "4e", 0.4044, 0.2346, 0.0187], ["H", "4e", 0.4488, 0.035, 0.2355]], "relaxed_in": "r²SCAN+rVV10", "starting_structure": "a measured one from the Crystallography Open Database"}, "ground_state": {"method": "r²SCAN+rVV10", "program": "dft", "energy_above_hull_meV_per_atom": 224, "magnetic_order": "none"}, "notes_on_the_results": {"notes": ["By Löwdin's projections, N1's p orbital along the axis of Vzz holds 1.46 electrons, and the two across it 1.08 each on average; N2's p orbital along the axis of Vzz holds 1.49 electrons, and the two across it 1.07 each on average; N4's p orbital along the axis of Vzz holds 1.51 electrons, and the two across it 1.14 each on average. These counts move charge from anions to cations, so they compare only between sites with like neighbours, and to about 0.03 electron. In our tests such counts followed large changes of a gradient, but not always those of about 10%.", "Where the asymmetry is near 1, Vzz's sign and axis say little."]}, "run_times": {"this_property": ["r²SCAN+rVV10 single point with electric field gradients (74 atoms, 60 k-points): 37 s on 16 vCPUs (AMD EPYC).", "r²SCAN+rVV10 single point (74 atoms, 60 k-points): 44 s on 16 vCPUs (AMD EPYC).", "Together these used 22 vCPU-minutes."]}}